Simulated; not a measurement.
{"formula": "Mg3PdPt", "space_group": "Cmcm", "property": "electric field gradients and quadrupole couplings", "method": {"name": "r²SCAN", "program": "our DFT code", "known_error": "These runs use's own PAW data, which differ from the ground state's."}, "notes": ["The gradients are for atoms at rest. Vzz is the tensor's principal value of largest size. A coupling is the size of eQVzz/h, for the isotope's tabulated quadrupole moment Q (Stone, IAEA, INDC(NDS)-0833, 2021). A site's number counts its element's sites in the structure's order.", "Spin–orbit coupling is left out, which can move the gradients at and beside Pt. In our tests it moved some heavy elements' by next to nothing, and Bi's in Bi₂Se₃ by over half.", "We haven't compared a gradient at Pt with measurement, so the known error doesn't cover it."], "caution": "Some of these results are doubtful; see the notes after them.", "structure": {"cell": {"a": 4.567, "b": 15.989, "c": 4.57}, "sites": [["Mg", "4c", 0, 0.0634, 0.25], ["Mg", "4c", 0, 0.2498, 0.25], ["Mg", "4c", 0, 0.4356, 0.25], ["Pd", "4c", 0, 0.6535, 0.25], ["Pt", "4c", 0, 0.8484, 0.25]], "relaxed_in": "r²SCAN", "starting_structure": "a calculated one from the Alexandria database"}, "values": {"sites": {"Mg1": {"Vzz_1e21_V_per_m2": -0.73, "asymmetry": 0.9, "isotope": "25Mg", "quadrupole_coupling_size_MHz": 3.53, "highest_NQR_line_MHz": 0.951}, "Mg2": {"Vzz_1e21_V_per_m2": 0.21, "asymmetry": 0.03, "isotope": "25Mg", "quadrupole_coupling_size_MHz": 0.997, "highest_NQR_line_MHz": 0.299}, "Mg3": {"Vzz_1e21_V_per_m2": -0.76, "asymmetry": 0.88, "isotope": "25Mg", "quadrupole_coupling_size_MHz": 3.66, "highest_NQR_line_MHz": 0.985}, "Pd": {"Vzz_1e21_V_per_m2": -0.44, "asymmetry": 0.07, "isotope": "105Pd", "quadrupole_coupling_size_MHz": 7.09, "highest_NQR_line_MHz": 2.13}, "Pt": {"Vzz_1e21_V_per_m2": -4.26, "asymmetry": 0.04, "Vzz_axis": "along b"}}}, "ground_state": {"method": "r²SCAN", "program": "our DFT code", "energy_above_hull_meV_per_atom": 42, "magnetic_order": "none"}, "notes_on_the_results": {"notes": ["At Pt, a coarser mesh of k-points changes the gradient by 6%.", "By Löwdin's projections in our DFT code, Pt's d orbitals hold 9.48 electrons, and dxy + dx²−y² − (dxz + dyz)/2 − dz² is −0.01, with z along the axis of Vzz. These counts move charge from anions to cations, so they compare only between sites with like neighbours, and to about 0.03 electron. A positive imbalance makes Vzz more positive, but uneven p orbitals, which aren't counted, often outweigh it.", "The gradient at Pd and Pt is what is left of large parts that cancel. In our repeats of gradients over 0.3 × 10²¹ V/m² that passed our other checks, our DFT code's and VASP's sizes differed by over a quarter at 3 of 36 sites of Pd.", "At Mg1, Mg2, Mg3 and Pd, a coarser mesh of k-points may change the gradient by up to a quarter, or by 0.04 × 10²¹ V/m² where it is small.", "Where the asymmetry is near 1, Vzz's sign and axis say little."]}, "run_times": {"this_property": ["Our DFT code, r²SCAN single point with electric field gradients (10 atoms, 2,496 k-points): 99 s on 4 vCPUs (Intel Xeon).", "Our DFT code, r²SCAN single point with electric field gradients on a coarser k-mesh as a check (10 atoms, 1,188 k-points): 60 s on 4 vCPUs (Intel Xeon).", "Our DFT code, r²SCAN single point (10 atoms, 540 k-points): 36 s on 4 vCPUs (AMD EPYC).", "Together these used 13 vCPU-minutes."]}}